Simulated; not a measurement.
{"step": "CH2C(O)CHC(CH2)O* + O* → CH2C(O)CHC(CH)O* + OH*", "face": "Mo(111)", "about": "Part of a network of reactions for the thermal atomic layer deposition of Mo on itself. The slab was cut from the crystal at rev-vdW-DF2's lattice (a = 3.149 Å), and is 9.7 Å thick, with its lowest 50% of atoms held. In rev-vdW-DF2 its surface energy is 8% above that of the lowest face that was tried, (110). In rev-vdW-DF2's tests of this slab with Cl, CO and an adatom, a finer k-mesh than the energies' moved an energy of adsorption by up to 0.03 eV (1.5%), a wider cell (where the site was the same) by 0.010 eV (0.6%), and more held layers by 0.06 eV (3.7%), where the percentages are of those energies' mean size.", "method": "Plane-wave PAW DFT in our DFT code. rev-vdW-DF2 made the structures and vibrations, from starts that learned potentials proposed, and r²SCAN+rVV10, optB88-vdW and RPBE are single points on those structures. optB88-vdW is close kin to rev-vdW-DF2, so their agreement shows little, and RPBE has no dispersion, so it binds large fragments too weakly. A star marks what is adsorbed. Each fragment is alone in its cell on a clean face, where a film that grows is crowded and rough. Energies are electronic, with no zero-point energy unless they say so. The slab is Mo84, with its lowest 42 atoms held, in a cell of 1.20 nm² by 25 Å, with a dipole correction. Its k-mesh is 2×2 shifted for structures and 3×3 shifted for energies, which are extrapolated from a Gaussian smearing of 0.2 eV. Each energy had a search for lower electronic states. rev-vdW-DF2's also tested for a magnet, and the other methods have spin only where it found one. Wavenumbers are with the slab held still, so by the reduced mass the stretch of a bond to one of its atoms is too low, by up to about half where that atom is much the lighter. Reactants and products are each at their lowest found, and apart, from runs that aren't among those timed here. Atoms count as bonded within 1.22 times the sum of their covalent radii plus 0.1 Å, and hollows of different stacking aren't told apart.", "search": "The learned potential PET-MAD began 18 scans and 40 guesses with the bonds half made, and refined the lowest, which it also tried at 24 other places. Another learned potential climbed from 32 copies of the lowest tops. DFT tried 4 of the lowest paths, and a lower one may exist. Moves between sites and conformers are taken to be faster than the step. One calculator jumped between all these structures, which is the likely cause of any warning on its trajectory's energy.", "known_errors": ["Against 15 barriers of small molecules on Ru, Rh, Ir and NiAl, derived from measurements (three are those of functionals that match molecular beams, one of them RPBE), the mean absolute error was 0.41 eV (46% of the mean size) in rev-vdW-DF2, 0.50 (55%) in r²SCAN+rVV10, 0.35 (39%) in optB88-vdW and 0.16 (18%) in RPBE. On average rev-vdW-DF2 put the 7 from the gas 0.56 eV (77%) too low, the 5 splittings on the surface 0.29 eV (31%) too low and the 3 recombinations 0.28 eV (22%) too high. In rev-vdW-DF2, 29 differences between them of over 0.2 eV (0.87 on average) were 58% off, and 86% had the right sign. So rev-vdW-DF2 missed our pass mark (0.2 eV and 25%, with differences under 50% off and 85% right in sign). RPBE met it. Trends between faces are barely tested. No measured case had a halogen, a precursor or a large ligand, or was on Mo or a silicide.", "A random 162 steps were searched again on PET-MAD alone, about three times as hard and from another seed. In rev-vdW-DF2 its top was over 0.1 eV lower (about 14% of a typical barrier) in 24, and that much higher in 11. Only 10 of the lower ones were converged saddles that lead to the products, and those were at most 0.5 eV lower.", "As a test of the program alone, VASP made r²SCAN+rVV10 single points on the same structures for 1099 steps of smaller fragments without spin. Its barriers differed from our DFT code's by a mean 0.004 eV (0.6% of their mean size), and by at most 0.03."], "outcome": "The top is a saddle that was converged on DFT's forces, with a negative curvature along its mode. DFT relaxations from its two sides gave the structures before and after it. Those could stop at 0.05 eV/Å, so either may be a shelf and no true minimum.", "top_above_the_reactants_eV": {"rev-vdW-DF2": 1.37, "r²SCAN+rVV10": 1.48, "optB88-vdW": 1.42, "RPBE": 1.28, "range": "0.20 eV, 14% of their mean size (0.11 eV without RPBE)"}, "reaction_energy_eV": {"rev-vdW-DF2": 0.64, "r²SCAN+rVV10": 0.64, "optB88-vdW": 0.64, "RPBE": 0.44, "range": "0.20 eV, 34% of their mean size (0.00 eV without RPBE)", "signs": "agree"}, "rates": {"about": "By transition-state theory, at kT/h over the highest in free energy of the top and the two sides, with no tunnelling, diffusion or count of equivalent paths. Where two fragments meet, a constant is per site, and is to be multiplied by both coverages. The adsorbate's atoms vibrate harmonically on a rigid slab, with imaginary modes and those under 50 cm⁻¹ raised to that, which understates the entropy of what is loosely bound.", "°C": [200, 300, 400], "forward": {"rev-vdW-DF2_zero_point_change_to_the_top_eV": -0.17, "rev-vdW-DF2_prefactor_over_the_top_at_300_°C_per_s": "7.8e+12", "log10_rate_constant_per_s": {"rev-vdW-DF2": [0.0, 2.3, 3.9], "r²SCAN+rVV10": [-1.1, 1.4, 3.2], "optB88-vdW": [-0.5, 1.9, 3.6], "RPBE": [1.0, 3.1, 4.6], "range": [2.1, 1.7, 1.4], "range_without_RPBE": [1.1, 0.9, 0.7]}}, "backward": {"rev-vdW-DF2_zero_point_change_to_the_top_eV": -0.15, "rev-vdW-DF2_prefactor_over_the_top_at_300_°C_per_s": "4.4e+12", "log10_rate_constant_per_s": {"rev-vdW-DF2": [6.4, 7.5, 8.3], "r²SCAN+rVV10": [5.3, 6.6, 7.5], "optB88-vdW": [5.8, 7.1, 7.9], "RPBE": [5.2, 6.6, 7.5], "range": [1.2, 0.9, 0.8], "range_without_RPBE": [1.1, 0.9, 0.8]}}}, "in_rev-vdW-DF2": {"apart": {"CH2C(O)CHC(CH2)O*": "C to 2 Mo (×3); C to 1 Mo (×2); O to 1 Mo (×2)", "O*": "O to 4 Mo", "CH2C(O)CHC(CH)O*": "C to 3 Mo; C to 1 Mo (×3); O to 1 Mo (×2); C to 2 Mo", "OH*": "O to 2 Mo"}, "along_the_path": {"before": {"eV_against_the_top_on_the_structures_mesh": -1.28, "parting_C1–H2_Å": 1.1, "forming_H2–O13_Å": 2.95, "bonded": "C to 2 Mo (×3); C to 1 Mo (×2); O to 1 Mo (×2); O to 2 Mo"}, "top": {"eV_against_the_top_on_the_structures_mesh": 0.0, "parting_C1–H2_Å": 1.52, "forming_H2–O13_Å": 1.27, "bonded": "C to 2 Mo (×2); C to 1 Mo (×3); O to 1 Mo (×2); O to 2 Mo"}, "after": {"eV_against_the_top_on_the_structures_mesh": -0.79, "parting_C1–H2_Å": 3.36, "forming_H2–O13_Å": 0.97, "bonded": "C to 3 Mo; C to 1 Mo (×3); O to 1 Mo (×2); C to 2 Mo; O to 2 Mo"}}, "at_the_top": {"bonds_to_the_slab_Å": {"C1–Mo(s)": [2.23, 2.37], "C4–Mo(s)": [2.43], "O5–Mo(s)": [2.03], "C6–Mo(s)": [2.26], "C8–Mo(s)": [2.58], "C9–Mo(s)": [2.38, 2.47], "O12–Mo(s)": [2.0], "O13–Mo(s)": [2.04, 2.12]}, "own_bonds_Å": {"C1–C4": 1.48, "C4–O5": 1.34, "C4–C6": 1.45, "C6–C8": 1.46, "C8–C9": 1.47, "C8–O12": 1.33}, "bader_charge_e": -2.79, "bader_charges_e": {"C1": -0.61, "C4": 0.59, "O5": -1.12, "C6": -0.19, "C8": 0.58, "C9": -0.35, "O12": -1.1, "O13": -1.1}, "work_function_eV": {"clean": 4.27, "with_it": 4.43}, "d_band_centre_of_the_bonded_atoms_when_clean_eV": -0.14, "largest_move_of_a_slab_atom_Å": 0.23, "wavenumbers_cm-1": "1572i 95 144 152 194 250 267 296 322 343 360 412 428 441 483 510 560 567 609 648 668 699 827 883 909 938 1016 1098 1143 1165 1223 1293 1344 1360 1377 2832 2897 2962 2983", "structure_Å": "C1 0.00 0.00 1.38; H2 -1.28 -0.81 1.37; H3 0.60 -0.77 1.92; C4 0.14 1.41 1.79; O5 1.32 2.06 1.78; C6 -1.14 2.07 1.99; H7 -1.90 1.41 2.44; C8 -1.61 3.44 1.81; C9 -3.05 3.67 1.66; H10 -3.34 4.65 2.05; H11 -3.66 2.83 2.05; O12 -0.81 4.50 1.93; O13 -2.30 -1.55 1.17; Mo(s) 0.94 0.50 -0.74; Mo(s) -1.49 0.98 0.03; Mo(s) 2.47 2.44 0.15; Mo(s) -2.44 3.46 -0.63; Mo(s) -4.93 3.93 0.08; Mo(s) -0.65 5.35 0.13; Mo(s) -3.23 -0.93 -0.64; Mo(s) -2.29 -3.27 0.09"}}, "run_times": ["a search for a fragment's poses with the learned potential PET-MAD (96 atoms): 568 s on 16 vCPUs (AMD EPYC).", "a search for a step's saddles with the learned potential PET-MAD (97 atoms): 1,540 s on 16 vCPUs (AMD EPYC).", "rev-vdW-DF2 search for a saddle and its ends in our DFT code, with the learned potential PET-MAD choosing the steps, 2 runs (97 atoms): 868 to 1,499 s each on 16 vCPUs (AMD EPYC).", "rev-vdW-DF2 relaxation of a slab in our DFT code (84 atoms): 71 s on 16 vCPUs (Intel Xeon).", "rev-vdW-DF2 single point on a slab in our DFT code, with a search for lower electronic states, 3 runs (84 to 97 atoms): 55 to 929 s each on 16 vCPUs (AMD EPYC, Intel Xeon).", "r²SCAN+rVV10 single point on a slab in our DFT code, with a search for lower electronic states, 2 runs (84 to 97 atoms): 183 to 243 s each on 16 vCPUs (AMD EPYC).", "optB88-vdW single point on a slab in our DFT code, with a search for lower electronic states, 2 runs (84 to 97 atoms): 81 to 171 s each on 16 vCPUs (Intel Xeon).", "RPBE single point on a slab in our DFT code, with a search for lower electronic states, 2 runs (84 to 97 atoms): 77 to 168 s each on 16 vCPUs (AMD EPYC, Intel Xeon).", "searches for saddles and their ends with a learned potential, and not DFT (97 atoms): 20 s on one shared H100.", "rev-vdW-DF2 force constants of an adsorbate by finite differences in our DFT code, 3 runs (97 atoms): 500 to 749 s each on 16 vCPUs (AMD EPYC)."]}